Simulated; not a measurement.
{"formula": "BaRuOF4", "space_group": "Pbcm", "property": "relaxed structure and formation energy", "method": {"name": "r²SCAN", "program": "dft", "known_error": "On oxides and halides in our tests, it missed measured formation enthalpies by 0.07 eV per atom and volumes by 1% on average. Its competing phases and elements may have used any of our builds. Put on one zero, their energies agreed within 0.13 meV per atom in nine of ten, but about one magnetic run in fifty ended in another state."}, "notes": ["A learned potential took the relaxation's first steps, and DFT finished it. No distortion of lower symmetry was looked for, except any that an order of spins or orbitals brings, so the crystal may be unstable against one.", "The hull is built from a list of measured and predicted phases of these elements, in the same method. Most of those were relaxed by a learned potential and then loosely by DFT, which in a few left the potential's cell as it was.", "In our tests the cohesive energies of 22 transition metals missed by 0.4 eV per atom on average, and a compound carries its elements' errors in proportion.", "A label such as F1 counts that element's sites, in the structure's order.", "The formation energy is relative to bcc Ba, hcp Ru, O₂ molecules and F₂ molecules.", "Our list of phases has no other structure of this formula, so none was compared.", "Its gap is called direct or indirect in the zone of the magnetic cell, which is twice as large as the crystal's primitive cell and folds its bands.", "The calculation leaves out spin–orbit coupling, which is strong on Ru, and can change or remove the moments, and with them the order and any gap.", "r²SCAN can choose the wrong magnetic order, or give one to a crystal that really has none."], "caution": "Some of these results are doubtful; see the notes after them.", "structure": {"cell": {"a": 5.092, "b": 13.908, "c": 5.58}, "sites": [["Ba", "4d", 0.2372, 0.0922, 0.25], ["Ru", "4d", 0.1803, 0.8244, 0.25], ["O", "4c", 0.9584, 0.25, 0], ["F", "4d", 0.1254, 0.413, 0.25], ["F", "4d", 0.4909, 0.2559, 0.25], ["F", "8e", 0.3161, 0.5804, 0.5079]], "relaxed_in": "r²SCAN", "before_relaxation": {"source": "a guess, made by putting other elements into another crystal's structure, and relaxing or resizing it with learned potentials", "space_group": "Pbcm", "cell": {"a": 5.202, "b": 13.87, "c": 5.542}, "sites": [["Ba", "4d", 0.2383, 0.0917, 0.25], ["Ru", "4d", 0.1937, 0.8239, 0.25], ["O", "4c", 0.9303, 0.25, 0], ["F", "4d", 0.1111, 0.414, 0.25], ["F", "4d", 0.4771, 0.2555, 0.25], ["F", "8e", 0.329, 0.5796, 0.5119]]}}, "values": {"formation_energy_eV_per_atom": -2.812, "energy_above_hull_meV_per_atom": 7, "cohesive_energy_eV_per_atom": 4.91, "band_gap_eV": 0.59, "gap_is_direct": false, "least_direct_gap_eV": 0.61, "density_g_per_cm3": 5.55, "volume_Å3_per_atom": 14.12, "magnetic_order": "antiferromagnetic", "kind_of_order_is_decided_in_this_method": true, "net_moment_μB_per_formula_unit": 0.0, "dimensions_of_bonding": 3, "is_polar": false, "nearest_neighbours_Å": {"Ru–O": 1.87, "Ru–F": 1.93, "Ba–F": 2.62}, "neighbours": {"Ba": "10 F at 2.62 to 3.17 Å and 2 O at 2.96 Å [BaF₁₀O₂ cuboctahedron; 2 more F at 3.73 Å]", "Ru": "2 O at 1.87 Å and 4 F (1 at 1.93, 1 at 1.98 and 2 at 2.01 Å) [RuO₂F₄ octahedron, angles 82 to 96°]", "O": "2 Ru at 1.87 Å (136° apart) and 2 Ba at 2.96 Å", "F1": "1 Ru at 1.98 Å and 3 Ba (2 at 2.85 and 1 at 3.10 Å)", "F2": "1 Ru at 1.93 Å and 1 Ba at 2.62 Å", "F3": "1 Ru at 2.01 Å and 3 Ba (1 at 2.70, 1 at 2.78 and 1 at 3.17 Å)"}, "shortest_distances_of_other_pairs_Å": {"Ru–Ru": 3.47, "Ba–Ru": 3.69}, "lowest_mixture_of_other_formulas": [{"formula": "BaRuF6", "space_group": "R-3", "share_of_atoms": 0.571, "formation_energy_eV_per_atom": -2.916, "structure_is_from": "our own calculations"}, {"formula": "RuO2", "space_group": "P4_2/mnm", "share_of_atoms": 0.214, "formation_energy_eV_per_atom": -1.193, "structure_is_from": "the Materials Project"}, {"formula": "BaF2", "space_group": "Fm-3m", "share_of_atoms": 0.214, "formation_energy_eV_per_atom": -4.183, "structure_is_from": "the Materials Project"}], "energy_above_that_mixture_meV_per_atom": 7}, "notes_on_the_results": {"notes": ["Through its 2 O and 10 F, Ba shares faces with 2 Ba and 3 Ru, edges with 4 Ba and 1 Ru, and corners with 4 Ba and 3 Ru. Through its 2 O and 4 F, Ru shares faces with 3 Ba, an edge with 1 Ba, and corners with 3 Ba and 2 Ru (Ru–O–Ru 136°).", "In its magnetic order, a distortion strains the crystal by up to 0.5% and shifts atoms by up to 0.02 Å, which is averaged out in the structure that is given.", "Without a U, the gap in r²SCAN of a compound with moments on an open d shell can be several times too narrow."]}, "run_times": {"relaxation_and_ground_state": ["The learned potential PET-MAD, first guess at the structure, which DFT may not use (28 atoms): 13 s on 4 vCPUs (AMD EPYC).", "r²SCAN single point (28 atoms, 24 k-points, spin-polarised): 36 s on 4 vCPUs (AMD EPYC).", "r²SCAN relaxation (28 atoms, 60 k-points, spin-polarised, 8 steps): 36 s on 16 vCPUs (AMD EPYC).", "r²SCAN single point, 21 runs (spin-polarised): from 13 s (28 atoms, 72 k-points, light settings) to 46 s (56 atoms, 60 k-points) on 16 vCPUs (AMD EPYC), summing to 9.3 min.", "r²SCAN single point (28 atoms, 60 k-points, light settings): 16 s on 4 vCPUs (AMD EPYC).", "r²SCAN relaxation, 5 runs: from 17 s (28 atoms, 60 k-points, 7 steps) to 81 s (56 atoms, 30 k-points, spin-polarised, 8 steps) on 16 vCPUs (AMD EPYC), summing to 4.9 min.", "r²SCAN single point with band energies, 2 runs (56 atoms, 60 k-points, spin-polarised): 79 s (bands at 29 k-points) and 3.0 min (bands at 82 k-points) on 16 vCPUs (AMD EPYC).", "Together these used 5.2 vCPU-hours."]}}